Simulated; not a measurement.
{"formula": "NiPdPt2", "space_group": "P4/mmm", "property": "Bader charges", "method": {"name": "r²SCAN, with Bader's analysis of the density", "program": "our DFT code", "known_error": "In our tests on over 100 crystals, our DFT code's and VASP's mean charges of an element differed by 0.01 e in the median, and by about 0.3 e at most, in perchlorates, where our DFT code's match a calculation with all the electrons."}, "notes": ["A Bader charge is not an oxidation state: in a salt it's usually smaller, and in an alloy it also counts how the atoms share the space.", "Our own script averages the atoms' charges, and gives any maximum of the density on a bond between two like atoms of a non-metal or metalloid to those atoms.", "Electrons between the atoms, as in an electride, count as an atom's unless the density has a maximum there.", "The values leave out spin–orbit coupling.", "The remaining notes are on the crystal's structure and ground state.", "r²SCAN can give a metal moments that are too large, or that the real one lacks, and can choose the wrong order."], "structure": {"cell": {"a": 2.739, "c": 7.534}, "sites": [["Ni", "1a", 0, 0, 0], ["Pd", "1b", 0, 0, 0.5], ["Pt", "2h", 0.5, 0.5, 0.2294]], "relaxed_in": "r²SCAN", "starting_structure": "a calculated one from the Alexandria database"}, "values": {"mean_charges_e": {"Ni": 0.5, "Pd": 0.09, "Pt": -0.3}, "mean_basin_volumes_Å3": {"Ni": 9.6, "Pd": 14.2, "Pt": 16.4}}, "ground_state": {"method": "r²SCAN", "program": "our DFT code", "energy_above_hull_meV_per_atom": 0, "magnetic_order": "ferromagnetic"}, "run_times": {"this_property": ["Our DFT code, r²SCAN single point with Bader charges (4 atoms, 4,624 k-points, spin-polarised): 82 s on 4 vCPUs (AMD EPYC)."]}}